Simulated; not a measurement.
{"formula": "Sr2NiGa", "space_group": "R3m", "property": "orbital make-up of the electronic states", "method": {"name": "r²SCAN+rVV10, with Löwdin's projections of the states", "program": "our DFT code", "known_error": "In our tests on 61 crystals, our DFT code and VASP agreed within 0.05 eV on a centre and 1 point on a share nine times in ten, but another choice of orbitals often changes a share by 10 to 60% of itself, and typically moves a centre by 0.1 eV, or by 0.3 for an early metal's d and 0.7 for a metal's p."}, "notes": ["Our DFT code projects the states on free atoms' orbitals, made orthogonal by Löwdin's method, and our own script averages over energy, so counts and shares are approximate.", "A shell's centre is the mean energy of the middle 80% of its filled states, over all its element's atoms, and its marks are the means around their 10% and 90% points. Its count includes its share of the bonds, so a formally empty shell has one too.", "Energies are from the Fermi level, and states are counted down to −12 eV, or −17 for Ga 4s and Ga 4p. A shell may have gaps between its marks, so its centre is a mean and needn't be a level. Weight in a distant band can pull a mark far out, and the centre too.", "Densities of states are of both spins, and are converged to about 5%, except beside narrow peaks and in dips. Those at the Fermi level are averaged over about 0.1 eV, so beside a steep edge they take in its tail.", "The rest of the states lies in shells that aren't named, such as most elements' outer s, or in no orbital, as between the atoms. Most metals' empty p shells aren't projected on, so their neighbours' counts and shares take in part of that weight.", "The empty d shell of Sr is projected on for the shares, and not for the counts.", "The d shell of Sr is wide enough to take in part of the neighbours' states, so its weight at the Fermi level can be too high."], "structure": {"cell": {"a": 4.221, "c": 24.39}, "sites": [["Sr", "3a", 0, 0, 0], ["Sr", "3a", 0, 0, 0.1708], ["Ni", "3a", 0, 0, 0.4186], ["Ga", "3a", 0, 0, 0.7521]], "relaxed_in": "r²SCAN+rVV10", "starting_structure": "a calculated one from the Alexandria database"}, "values": {"filled_shells": {"Ni 3d": {"electrons_per_atom": 9.0, "centre_eV": -1.65, "lower_mark_eV": -2.3, "upper_mark_eV": -1.0}, "Ga 4s": {"electrons_per_atom": 1.6, "centre_eV": -6.34, "lower_mark_eV": -7.4, "upper_mark_eV": -2.2}, "Ga 4p": {"electrons_per_atom": 2.9, "centre_eV": -2.06, "lower_mark_eV": -3.4, "upper_mark_eV": -0.3}}, "states_at_the_fermi_level_per_eV_per_atom": 0.88, "mean_states_per_eV_per_atom_in_ranges_from_the_fermi_level": {"−1.5 to 0 eV": 0.92, "−0.3 to 0 eV": 0.84, "0 to 0.3 eV": 0.8, "0 to 1.5 eV": 0.87}, "shares_at_the_fermi_level_percent": {"Sr 4d": 39, "Ga 4p": 29, "Ni 3d": 18, "Ga 4s": 1, "the rest": 12}, "states_at_the_fermi_level_per_eV_per_atom_of_its_element": {"Sr 4d": 0.69, "Ni 3d": 0.64, "Ga 4s": 0.049, "Ga 4p": 1.0}}, "ground_state": {"method": "r²SCAN+rVV10", "program": "our DFT code", "energy_above_hull_meV_per_atom": 28, "magnetic_order": "none"}, "notes_on_the_results": {"notes": ["Within 1.5 eV of the Fermi level the density of states, per eV and atom and averaged over about 0.1 eV, is highest (4.28) at the lower end of that range. Within 1.5 eV of the Fermi level it is lowest (0.46) at −1.05 eV."]}, "run_times": {"this_property": ["Our DFT code, r²SCAN+rVV10 single point with density of states, 2 runs (4 atoms, 10×10×10 k-mesh, 18×18×18 k-mesh for the density of states): 23 to 33 s each on 16 vCPUs (AMD EPYC).", "Of these, the runs added for the analysis of the shells (methods run: r²SCAN+rVV10) used 6.1 vCPU-minutes.", "Of these, the runs added for the analysis of the Fermi level (methods run: r²SCAN+rVV10) used 8.8 vCPU-minutes.", "A calculation may also rest on runs that weren't added for it."]}}